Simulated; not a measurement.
{"material": "amorphous Hf₆₀Zr₂₈Ti₁₂ oxide", "nominal_atomic_percent": {"Hf": 20.0, "O": 66.67, "Ti": 4.0, "Zr": 9.33}, "how_its_cells_were_made": "The learned potential PET-MAD-S 1.6 cooled 6 melts of about 100 atoms (starting temperature 4100 to 4400 K) at 91 to 98 K/ps, with its pressure corrected to DFT's, to 45% of their starting temperature, and then to 300 K in a few ps. VASP, in r²SCAN+rVV10 without spin, then relaxed each glass's atoms and volume at 0 K. Springs kept the hot anions from pairing. So fast a quench leaves more disorder than a real glass has, and the composition may really crystallise or unmix.", "cell": "Number 6 of 6. One cell's values scatter about the glass's.", "atoms_in_the_cell": {"Hf": 20, "O": 66, "Ti": 4, "Zr": 9}, "structure": {"method": "A learned potential's quench, last relaxed in r²SCAN+rVV10 by our DFT code.", "cubic_cell_side_angstrom": 10.745, "positions_angstrom": {"Hf": [[9.28, 10.51, 6.79], [1.06, 6.39, 2.15], [0.85, 1.91, 0.39], [1.05, 3.58, 4.04], [4.1, 3.21, 5.57], [1.84, 5.52, 6.97], [9.32, 6.29, 6.41], [6.39, 4.96, 1.67], [3.68, 10.7, 10.17], [9.84, 3.1, 6.73], [5.11, 10.12, 5.14], [7.22, 3.43, 4.56], [5.53, 7.76, 10.51], [8.67, 7.59, 0.35], [0.71, 6.94, 9.73], [5.76, 5.26, 7.45], [1.74, 0.38, 7.35], [1.47, 8.73, 4.98], [0.43, 9.56, 1.18], [3.74, 6.3, 4.18]], "O": [[2.8, 2.4, 3.94], [5.05, 1.19, 8.92], [7.74, 7.4, 4.32], [8.28, 10.7, 8.6], [7.34, 8.28, 9.68], [10.22, 8.54, 10.22], [2.98, 9.94, 5.95], [0.31, 4.61, 5.92], [9.69, 6.02, 10.26], [5.39, 6.27, 2.93], [10.53, 2.25, 4.87], [0.21, 2.02, 2.29], [7.34, 6.05, 0.29], [7.38, 6.46, 7.13], [1.99, 0.03, 0.72], [4.57, 8.28, 4.1], [7.28, 0.66, 0.45], [2.16, 1.47, 9.31], [5.22, 3.13, 3.86], [6.38, 4.39, 9.14], [0.47, 9.78, 6.5], [4.7, 1.19, 0.81], [9.19, 4.5, 7.99], [8.6, 4.47, 5.58], [6.61, 9.75, 3.68], [7.82, 1.89, 3.45], [1.36, 4.08, 8.45], [7.54, 4.71, 3.17], [2.04, 7.37, 3.59], [2.44, 9.76, 8.66], [9.19, 10.35, 4.8], [1.53, 7.91, 0.73], [4.98, 1.22, 5.93], [2.51, 2.8, 1.28], [9.95, 7.56, 2.03], [4.66, 6.11, 0.44], [0.14, 6.59, 7.69], [9.84, 2.75, 10.29], [2.59, 4.68, 5.08], [6.86, 10.31, 6.51], [4.66, 0.53, 3.22], [7.36, 3.44, 0.66], [4.82, 9.24, 9.16], [4.66, 9.36, 0.83], [2.86, 5.29, 2.54], [3.72, 4.42, 7.38], [5.21, 8.54, 6.5], [10.45, 7.53, 5.02], [5.2, 6.95, 8.5], [10.3, 0.35, 0.02], [3.95, 3.52, 9.81], [8.3, 1.79, 6.36], [9.26, 10.08, 2.18], [2.48, 6.8, 8.65], [8.81, 8.48, 6.95], [1.39, 5.44, 0.28], [2.65, 2.13, 6.77], [5.05, 5.39, 5.48], [10.63, 1.3, 7.53], [2.67, 7.21, 6.05], [6.1, 3.33, 6.51], [0.12, 4.87, 2.97], [4.93, 3.59, 1.42], [0.69, 9.62, 3.36], [6.87, 8.3, 1.56], [7.57, 2.31, 9.07]], "Ti": [[4.02, 2.2, 2.57], [2.79, 3.06, 8.45], [6.26, 7.84, 3.37], [8.67, 1.03, 10.04]], "Zr": [[8.45, 4.33, 9.85], [9.56, 1.05, 3.37], [3.24, 4.68, 0.62], [9.25, 8.62, 3.74], [6.52, 1.4, 7.38], [3.6, 8.27, 7.73], [6.03, 10.5, 1.81], [5.8, 2.6, 10.34], [6.93, 8.45, 7.67]]}}, "density": {"method": "The volume that VASP's r²SCAN+rVV10 gave after the learned potential's quench.", "known_error": "It was 4% from the measured density (root mean square) in 45 oxide glasses and dense films.", "g_per_cm3": 7.55}, "thermal_conductivity": {"method": "Calculated by the harmonic theory of Allen and Feldman, in r²SCAN+rVV10 without spin, by our plane-wave PAW DFT code. That relaxed the cell's atoms again at its volume, to 0.003 eV/Å, and found its force constants by perturbation theory, at 500 eV and Γ. They were interpolated to 4×4×4 wavevectors, with the long-ranged forces of the Born charges. A mode's diffusivity sums its couplings to the others by the heat flux, and we gave that sum's delta function a Gaussian's standard deviation of 1.2 meV, which is four spacings of the lower half of the modes. The modes have Bose–Einstein statistics, and the structure is frozen at every temperature. Anharmonicity, the long free paths of sound waves, any electrons' heat and a film's interfaces are left out.", "known_error": "It usually reads low, and it failed its check on films. For about 55 bulk oxide glasses at room temperature, it gave a median 0.8 of the measured value, and 0.65 to 1.1 for eight in ten. About a quarter of those were measured as diffusivities, which we multiplied by our own heat capacities. For 19 oxide and nitride films the median was 0.8 too, but that range was 0.5 to 1.6, and it predicted the changes between one laboratory's films no better than assuming none. In–Zn and In–Ga–Zn oxides read 0.45 to 0.75, and no oxide of Hf or Zr could be checked. Other temperatures are nearly unchecked, and the cold values can be much lower still, as Si₃N₄'s was at 100 K.", "at_300_k_w_per_m_k": 0.856, "along_x_y_and_z_at_300_k_w_per_m_k": [0.859, 0.859, 0.851], "by_temperature_w_per_m_k": {"100 K": 0.406, "150 K": 0.573, "200 K": 0.699, "250 K": 0.791, "300 K": 0.856, "400 K": 0.938, "500 K": 0.983, "600 K": 1.01}}, "dielectric_response": {"method": "Perturbation theory in r²SCAN+rVV10 by our DFT code, on a shifted 2×2×2 mesh, with the ions' part from the harmonic modes at Γ. One soft mode can dominate that part in a cell.", "known_error": "These weren't themselves checked against measurements. In 356 oxide cells both constants were a median 2% above those of a method in VASP, whose static constant erred by about 25% against measured oxides. That one was 1.6 to 1.8 times too high for five of nine films with much La or Zr, and only 0.4 to 0.6 of the four highest measured constants, those of Nb₂O₅, SrTa₂O₆, LaLuO₃ and a bismuth borate.", "electronic_dielectric_constant": 4.51, "static_dielectric_constant": 21.4, "mean_born_charges_e": {"Hf": 5.09, "O": -2.5, "Ti": 4.59, "Zr": 5.01}}, "run_times": ["r²SCAN+rVV10 relaxation, perturbation theory with a field and Allen–Feldman sums in our DFT code (99 atoms): 969 s on 16 vCPUs (AMD EPYC)."]}